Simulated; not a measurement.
{"formula": "Rh5CuIn4", "space_group": "P4/mmm", "property": "band gap", "method": {"name": "HSE06, without phonons or spin–orbit coupling", "program": "dft", "known_error": "In our tests HSE06 closed several narrow gaps, of up to 0.3 eV, and an optical one of 0.75 eV. A zero can also be false where the real crystal has a lower symmetry."}, "caution": "The crystal's structure or ground state is in some doubt; see the notes after the results.", "structure": {"cell": {"a": 3.178, "c": 15.543}, "sites": [["Rh", "1a", 0, 0, 0], ["Rh", "2g", 0, 0, 0.2061], ["Rh", "2g", 0, 0, 0.4117], ["Cu", "1d", 0.5, 0.5, 0.5], ["In", "2h", 0.5, 0.5, 0.1044], ["In", "2h", 0.5, 0.5, 0.3145]], "relaxed_in": "r²SCAN", "starting_structure": "a guess, made by putting other elements into a known structure and scaling its cell"}, "values": {"band_gap_eV": 0.0, "band_gap_with_spin_orbit_eV": null}, "ground_state": {"method": "r²SCAN", "program": "dft", "energy_above_hull_meV_per_atom": 24, "band_gap_eV": 0.0, "magnetic_order": "none"}, "notes_on_the_results": {"notes": ["HSE06 with spin–orbit coupling wasn't run, since so plain a metal would have no gap with it either.", "The remaining notes are on the crystal's structure and ground state.", "The crystal's relaxation moved far from the starting structure."]}, "run_times": {"this_property": ["HSE06 single point with band energies (10 atoms, 98 k-points, bands at 11 k-points): 10 s on 16 vCPUs (AMD EPYC)."]}}